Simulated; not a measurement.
{"material": "amorphous In₆₄Zn₂₂Sn₁₄ oxide", "nominal_atomic_percent": {"In": 26.02, "O": 59.35, "Sn": 5.69, "Zn": 8.94}, "how_its_cells_were_made": "The learned potential PET-MAD-S 1.6 cooled 6 melts of about 100 atoms (starting temperature 3200 to 3400 K) at 70 to 230 K/ps, with its pressure corrected to DFT's, to 45% of their starting temperature, and then to 300 K in a few ps. VASP, in r²SCAN+rVV10 without spin, then relaxed each glass's atoms and volume at 0 K. Springs kept the hot anions from pairing. So fast a quench leaves more disorder than a real glass has, and the composition may really crystallise or unmix.", "cell": "Number 2 of 6. One cell's values scatter about the glass's.", "atoms_in_the_cell": {"In": 26, "O": 58, "Sn": 5, "Zn": 9}, "structure": {"method": "A learned potential's quench, last relaxed in r²SCAN+rVV10 by our DFT code.", "cubic_cell_side_angstrom": 10.954, "positions_angstrom": {"In": [[1.25, 8.93, 3.24], [9.62, 7.62, 8.59], [10.15, 10.12, 0.62], [10.29, 6.45, 4.07], [8.84, 1.4, 6.25], [2.63, 5.99, 5.03], [1.79, 4.73, 9.83], [7.78, 5.92, 1.01], [6.7, 9.83, 1.37], [4.32, 1.57, 1.67], [9.57, 3.51, 8.82], [4.5, 7.68, 2.48], [0.4, 10.94, 8.64], [3.48, 2.82, 4.55], [7.87, 4.61, 6.31], [6.78, 6.97, 4.25], [2.44, 9.71, 0.41], [4.86, 7.59, 6.58], [5.45, 10.45, 4.39], [6.24, 3.51, 10.25], [9.07, 10.39, 3.59], [5.05, 9.72, 9.58], [8.26, 0.52, 9.4], [3.32, 1.59, 9.29], [5.79, 1.57, 7.19], [2.91, 10.77, 6.5]], "O": [[4.85, 3.31, 0.73], [5.54, 7.78, 8.7], [1.67, 10.41, 4.77], [0.08, 10.64, 2.53], [4.58, 6.82, 4.49], [4.35, 9.45, 5.78], [1.9, 1.25, 7.78], [5.26, 2.98, 3.42], [8.39, 5.71, 4.63], [2.73, 1.49, 2.97], [0.15, 2.43, 2.25], [4.43, 0.12, 8.15], [7.38, 0.2, 7.5], [2.37, 2.89, 10.55], [5.81, 0.4, 2.53], [6.28, 5.66, 10.31], [3.11, 9.25, 2.31], [6.17, 8.76, 3.24], [8.57, 1.71, 3.14], [9.85, 1.34, 8.2], [0.99, 0.19, 10.7], [3.55, 5.55, 9.19], [4.86, 2.9, 8.57], [10.32, 8.56, 4.26], [8.94, 7.04, 10.55], [9.66, 6.21, 2.05], [2.91, 4.12, 6.28], [0.51, 6.93, 9.39], [2.91, 7.01, 6.84], [3.76, 6.22, 1.15], [3.88, 0.27, 10.94], [1.02, 5.32, 0.66], [6.88, 7.82, 6.15], [7.5, 10.72, 4.93], [0.65, 8.53, 1.0], [0.55, 5.47, 5.46], [7.13, 2.64, 5.84], [7.63, 2.67, 9.01], [10.29, 3.27, 10.76], [1.47, 6.86, 3.39], [10.24, 0.42, 5.11], [5.36, 8.39, 0.5], [4.45, 1.2, 5.57], [1.37, 2.43, 5.08], [5.94, 5.36, 6.99], [8.96, 0.89, 0.41], [3.16, 4.6, 3.44], [3.18, 8.46, 9.83], [1.34, 9.47, 7.46], [7.73, 3.82, 0.98], [9.75, 9.72, 9.54], [0.59, 4.11, 8.31], [9.48, 8.78, 6.94], [8.63, 9.33, 1.85], [6.26, 6.08, 2.39], [9.7, 3.39, 6.49], [6.68, 10.62, 10.4], [8.66, 5.59, 8.1]], "Sn": [[10.75, 6.83, 0.44], [0.85, 1.11, 3.7], [4.55, 6.84, 10.34], [9.22, 2.58, 1.43], [0.8, 3.75, 6.4]], "Zn": [[6.88, 6.3, 8.48], [4.96, 4.57, 2.29], [6.89, 2.2, 3.76], [2.16, 5.43, 2.11], [4.27, 4.57, 7.61], [7.74, 9.47, 6.5], [0.9, 2.13, 0.46], [0.03, 9.52, 5.91], [1.98, 7.79, 8.33]]}}, "density": {"method": "The volume that VASP's r²SCAN+rVV10 gave after the learned potential's quench.", "known_error": "It was 4% from the measured density (root mean square) in 45 oxide glasses and dense films.", "g_per_cm3": 6.44}, "thermal_conductivity": {"method": "Calculated by the harmonic theory of Allen and Feldman, in r²SCAN+rVV10 without spin, by our plane-wave PAW DFT code. That relaxed the cell's atoms again at its volume, to 0.003 eV/Å, and found its force constants by perturbation theory, at 500 eV and Γ. They were interpolated to 4×4×4 wavevectors, with the long-ranged forces of the Born charges. A mode's diffusivity sums its couplings to the others by the heat flux, and we gave that sum's delta function a Gaussian's standard deviation of 1 meV, which is four spacings of the lower half of the modes. The modes have Bose–Einstein statistics, and the structure is frozen at every temperature. Anharmonicity, the long free paths of sound waves, any electrons' heat and a film's interfaces are left out.", "known_error": "It usually reads low, and it failed its check on films. For about 55 bulk oxide glasses at room temperature, it gave a median 0.8 of the measured value, and 0.65 to 1.1 for eight in ten. About a quarter of those were measured as diffusivities, which we multiplied by our own heat capacities. For 19 oxide and nitride films the median was 0.8 too, but that range was 0.5 to 1.6, and it predicted the changes between one laboratory's films no better than assuming none. In–Zn and In–Ga–Zn oxides read 0.45 to 0.75, and no oxide of Hf or Zr could be checked. Other temperatures are nearly unchecked, and the cold values can be much lower still, as Si₃N₄'s was at 100 K.", "cautions": ["Some of these results are doubtful; see the notes after them."], "at_300_k_w_per_m_k": 0.743, "along_x_y_and_z_at_300_k_w_per_m_k": [0.778, 0.659, 0.791], "by_temperature_w_per_m_k": {"100 K": 0.434, "150 K": 0.56, "200 K": 0.646, "250 K": 0.703, "300 K": 0.743, "400 K": 0.79, "500 K": 0.815, "600 K": 0.83}, "notes_on_the_results": {"cautions": ["In this cell, the Bragg reflections are near or over our limit for a glass, so there may be some crystalline order."]}}, "dielectric_response": {"method": "Perturbation theory in r²SCAN+rVV10 by our DFT code, on a shifted 2×2×2 mesh, with the ions' part from the harmonic modes at Γ. One soft mode can dominate that part in a cell.", "known_error": "These weren't themselves checked against measurements. In 356 oxide cells both constants were a median 2% above those of a method in VASP, whose static constant erred by about 25% against measured oxides. That one was 1.6 to 1.8 times too high for five of nine films with much La or Zr, and only 0.4 to 0.6 of the four highest measured constants, those of Nb₂O₅, SrTa₂O₆, LaLuO₃ and a bismuth borate.", "electronic_dielectric_constant": 4.36, "static_dielectric_constant": 13.2, "mean_born_charges_e": {"In": 3.2, "O": -2.11, "Sn": 3.95, "Zn": 2.13}}, "notes_on_the_results": {"remarks": ["3 of the 6 melts showed Bragg peaks at first, and ended amorphous only when cooled again, faster."]}, "run_times": ["r²SCAN+rVV10 relaxation, perturbation theory with a field and Allen–Feldman sums in our DFT code (98 atoms): 647 s on 16 vCPUs (AMD EPYC)."]}